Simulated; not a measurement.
{"formula": "MgZnTe2", "space_group": "I-42d", "property": "point defect", "of": {"defect": "Mg vacancy"}, "method": {"name": "r²SCAN+rVV10 supercell at one k-point, searched from several starting structures in PBEsol, corrected for its size, and set against HSE06's band edges", "program": "VASP 6.6.1, with our DFT code for the band edges and the permittivity, and pydefect 0.10.1 for the correction", "known_error": "This sort of defect wasn't checked systematically, but donors' levels deeper than 0.1 eV were 0.4 eV from measured ones on average, and anion vacancies' 0.6 eV, and localised holes were up to 0.8 eV too deep; formation energies were 0.5 eV off for Schottky and Frenkel pairs, nearly all in halides, and a like calculation of neutral oxygen vacancies was 0.8 eV off."}, "notes": ["Charges from +4 to −2 were calculated, in a supercell of 48 atoms whose images lie 11.7 Å apart. There, at one mean-value k-point, away from Γ, VASP relaxed 44 defect structures with PBEsol, and then, with r²SCAN+rVV10, the best at each charge that the defect held. A relaxation stops, often at its first step in the second functional, once it is predicted to gain under 4 meV more in the first or 8 meV in the second, and that gain is counted. One that runs out of steps may have up to 50 meV left. The size correction (after Kumagai and Oba) uses a static permittivity of 8.6 to 8.7 by axis.", "At a charge of 0 or above, the vacancy's holes can bond the anions around it in many ways. So further starting structures brought those anions together, or moved one towards the empty site. The most promising new structures, if any, were also relaxed in r²SCAN+rVV10, and count where it finds them clearly lower. A still lower one isn't ruled out.", "The remaining notes are on the crystal's structure and ground state.", "The gap in r²SCAN+rVV10 is typically 20 to 30% too narrow, by our tests.", "With spin–orbit coupling a gap in r²SCAN+rVV10 is usually too narrow, so it needn't be nearer the real one than the gap without."], "caution": "Some of these results are doubtful; see the notes after them.", "structure": {"cell": {"a": 6.289, "c": 12.42}, "sites": [["Mg", "4a", 0, 0, 0], ["Zn", "4b", 0, 0, 0.5], ["Te", "8d", 0.2686, 0.25, 0.125]], "relaxed_in": "r²SCAN+rVV10", "starting_structure": "a calculated one from the Alexandria database"}, "values": {"host_band_gap_eV": 2.79, "stable_charges": [2, -1, -2], "further_charges_may_be_stable": true, "transition_levels": [{"charges": "+2/-1", "above_valence_band_eV": null, "below_conduction_band_eV": null}, {"charges": "-1/-2", "above_valence_band_eV": 1.13, "below_conduction_band_eV": 1.66, "kind": "hole localised at the defect"}], "formation_energy_with_fermi_level_at_valence_band_top_eV": {"+2": 1.5, "0": 2.16, "-1": 2.48, "-2": 3.61}, "formation_energy_with_fermi_level_in_mid_gap_eV": 0.82, "growth_for_these_energies": {"favours_the_defect": "most", "chemical_potentials_from_elements_at_0_K_eV": {"Mg": -1.97}, "in_equilibrium_with": ["the phases into which the crystal would decompose, in its place", "solid MgTe from the Materials Project", "solid MgTe₂ from the Materials Project"]}, "opposite_growth": {"chemical_potentials_from_elements_at_0_K_eV": {"Mg": -0.99}, "in_equilibrium_with": ["the phases into which the crystal would decompose, in its place", "elemental Zn", "solid MgTe from the Materials Project", "solid ZnTe from the Materials Project"], "adds_to_formation_energy_eV": 0.98}, "unpaired_electrons": {"+2": 0, "-1": 1, "-2": 0}, "capture_of_a_carrier": {"charge_before": -1, "captures": "electron", "zero_phonon_line_eV": 1.66, "relaxation_energy_eV": 0.39, "mean_phonon_energy_meV": 17, "huang_rhys_factor": 22.5, "classical_barrier_to_nonradiative_capture_eV": 1.05, "emission_peak_if_radiative_eV": 1.27, "emission_width_at_300_K_eV": 0.34}}, "ground_state": {"method": "r²SCAN+rVV10", "program": "our DFT code", "energy_above_hull_meV_per_atom": 16, "magnetic_order": "none"}, "notes_on_the_results": {"notes": ["Aligned by the mean electrostatic potential, HSE06's valence-band top lies 0.27 eV below r²SCAN+rVV10's, and its conduction-band bottom 0.09 eV above r²SCAN+rVV10's, whose gap is 2.43 eV with the supercell's settings. These values leave out spin–orbit coupling, which narrows the ground state's gap by 0.26 eV. Unless it is said below, a deep level stays put while those edges move, so its depth changes by that edge's shift.", "The level (+2/−1) isn't settled, since if the localised hole comes out too deep, it comes out too near the valence band. The crossing (+2/−2) doesn't depend on that, and lies 0.53 eV above the valence-band top. At the level (−1/−2) the hole is localised on a single Te (one with 1 Mg and 2 Zn neighbours). Its energy is taken from the orbital that it empties, in the distorted cell with that orbital filled, since r²SCAN would spread it out, and moves with the valence-band top from r²SCAN to HSE06.", "At a charge of −2, its 4 nearest Te (at first 2.78 Å away) move about 0.2 Å inwards. At a charge of +2, one Te atom nearby moves 3.4 Å, into the empty site, and then has 3 Te at 2.90 to 2.98 Å. At a charge of −1 the defect has the localised hole. 59% of its orbital is on one Te, with 8% on another Te nearby. The first Te's 2 bonds to Zn, of 2.59 Å, lengthen by 0.09 Å, and its bond to Mg, of 2.74 Å, lengthens by 0.08 Å. The Te moves 0.36 Å relative to those neighbours.", "At a charge of 0 it or the atoms near it can rearrange, but the best such structure that was found misses being stable by 0.01 eV where it comes nearest: one Te atom nearby moves 1.1 Å towards the site, and then has 1 Zn at 2.70 Å, 1 Mg at 2.86 Å and 1 Te at 2.88 Å.", "These energies put the crystal 16 meV per atom above its competing phases of other formulas, which is within the functional's error, so it is taken as level with them, which narrows the chemical potentials' range or fixes them.", "At a charge of −1 the defect can capture an electron from the conduction-band bottom, which frees 1.66 eV. The atoms then move, by 5.5 amu^½ Å in mass-weighted distance, and give 0.39 eV to phonons, so the emission peaks at 1.27 eV. Of that relaxation, 0.10 eV is the correction for the cell's size, mostly for the ions' polarisation beyond it. The motion and its forces are only those within the cell. By the forces that set off that motion, the phonons' mean energy is 17 meV, and so the Huang–Rhys factor is 22. That makes the band 0.19 eV wide at half its height in the cold, and 0.34 eV at 300 K. The two states' parabolas cross 1.0 eV up, which is the classical barrier to capture without light. Any error in HSE06's gap passes into these energies. Stiff modes rule the phonons' mean energy, so the Huang–Rhys factor is a lower bound. In our tests in GaN, this method's emission peaks were 0.15 to 0.9 eV too low.", "These numbers aren't settled, and are only for information. Counted from the valence-band top, the runs put the level (+2/−1) at 0.33 eV.", "With the Fermi level less than 0.99 eV below the conduction-band bottom its energy is below zero, so it would form until it had pushed the Fermi level back.", "At a charge of +2 it has in effect become Te on Mg's site beside a vacancy of Te. No barrier to that change was calculated, so a plain vacancy may persist, with other levels. Only the nearest neighbours are listed, so longer bonds may be left out. HSE06 often makes so wide a gap too narrow, by a few tenths of an eV or, in the widest, by over 2 eV, so levels may lie further from one edge or both than is given, and one just inside the true gap may be missed. The edges' error also passes into the formation energies of charged states, and of those with a shallow or localised carrier."]}, "run_times": {"this_property": ["Our DFT code, r²SCAN single point, 2 runs (8 atoms): 8 s (36 k-points) and 10 s (147 k-points) on 4 vCPUs (AMD EPYC).", "Our DFT code, r²SCAN single point with band energies, 3 runs (8 atoms): from 8 s (36 k-points, bands at 3 k-points) to 14 s (36 k-points, bands at 39 k-points) on 4 vCPUs (AMD EPYC), summing to 34 s.", "Our DFT code, HSE06 single point with band energies (8 atoms, 75 k-points, bands at 3 k-points): 77 s on 16 vCPUs (AMD EPYC).", "Our DFT code, r²SCAN DFPT Γ-point phonons, permittivity and Born charges with their ground state (8 atoms, 75 k-points, further k-points of its own for the field's response): 46 s on 16 vCPUs (AMD EPYC).", "pydefect, finite-size charge corrections, 54 runs: 2 to 3 s each on 4 vCPUs, summing to 2.0 min.", "Its runs, timed or not, include those on the perfect crystal, and any on an element, but not those behind its hull of competing phases."]}}